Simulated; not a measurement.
{"formula": "Ba2ErPuO6", "space_group": "C2/m", "property": "effective masses", "method": {"name": "r²SCAN without spin–orbit coupling or phonons, as the bare bands' conductivity masses, averaged over each edge's carriers at 300 K", "program": "Our DFT code and BoltzTraP2 26.3.1"}, "notes": ["A carrier's mass is the harmonic mean over directions.", "The distance to the next band is the least at one k-point, among the states within 0.1 eV of the edge.", "The masses are averaged over magnetic domains.", "Real 4f levels, which are left out, can lie within the gap, and then take the place of a band edge.", "The moments are held in their order, which a real crystal may have lost at 300 K. Another order, even of nearly the same energy, can halve or double a heavy mass.", "Values are capped at 50 mₑ. A heavier mass is only rough, and the interpolation's noise can make it far too light.", "In reality an actinide's 5f bands are much changed by spin–orbit coupling and by correlation, which are left out, so the figures for any edge that is made of them are only a rough guide.", "The remaining notes are on the crystal's structure and ground state.", "Er is calculated as trivalent, with its 4f electrons held in the core, so their moment and levels are left out. Its PAW file is pslibrary's, regenerated with an added f projector that was set by agreement with VASP.", "A partly filled 5f shell has several states in r²SCAN, and a calculation can end in one that is up to 0.1 eV per atom above the lowest, with another gap and another ranking of the magnetic orders. An order of the 5f electrons can distort a crystal far more here than it really does: in our tests it strained a cubic one by 3.5%.", "r²SCAN puts the filled 5f levels of plutonium too high and the empty ones too low, so the real gap may be much wider than r²SCAN's, as it was by 1.5 to 2 eV in our tests of three dioxides.", "The ground state's values with spin–orbit coupling are our DFT code's without it, plus the changes that VASP finds in r²SCAN, since our DFT code can't add it with our PAW files that hold 4f electrons in the core.", "r²SCAN can choose the wrong magnetic order, or give one to a crystal that really has none."], "caution": "Some of these results are doubtful; see the notes after them.", "structure": {"cell": {"a": 10.556, "b": 6.092, "c": 6.138, "beta": 125.55}, "sites": [["Ba", "4i", 0.2502, 0, 0.7549], ["Er", "2a", 0, 0, 0], ["Pu", "2d", 0, 0.5, 0.5], ["O", "4i", 0.2555, 0, 0.3183], ["O", "8j", 0.0339, 0.2545, 0.7789]], "relaxed_in": "r²SCAN", "starting_structure": "a calculated one from the Alexandria database"}, "values": {"electron_mass_mₑ": "over 50", "electron_masses_by_direction_mₑ": {"at 4° from c": "over 50", "at 4° from the normal to the bc plane": "over 50", "along b": "over 50"}, "electron_density_of_states_mass_mₑ": 33, "effective_density_of_conduction_states_at_300_K_per_cm3": 4.8e+21, "distance_to_the_next_conduction_band_of_its_spin_eV": 0.39, "hole_mass_mₑ": 8.2, "hole_masses_by_direction_mₑ": {"at 19° from c": 5.3, "at 19° from the normal to the bc plane": 8.9, "along b": 16}, "hole_density_of_states_mass_mₑ": 9.2, "effective_density_of_valence_states_at_300_K_per_cm3": 7e+20, "distance_to_the_next_valence_band_of_its_spin_eV": 0.0}, "ground_state": {"method": "r²SCAN", "program": "our DFT code", "energy_above_hull_meV_per_atom": 0, "magnetic_order_without_4f_moments": "antiferromagnetic"}, "notes_on_the_results": {"notes": ["Electrons: 780 mₑ at 4° from c, 1800 at 4° from the normal to the bc plane and 2100 along b, with a harmonic mean of 1300. Their density-of-states mass, with all bands and valleys, is 33.4 mₑ. At the edge's own wavevector, the next band of its spin lies 0.40 eV higher. Among the states within 0.1 eV of the edge, that vertical distance falls to about 0.39 eV.", "The gap of these bands, 1.36 eV, is well under HSE06's, 3.13, so their edges may be other states than the real ones, or have other shapes.", "The magnetic cell is twice as large as the crystal's primitive cell. That folds the bands, so the next band can be the same one, brought from another wavevector.", "The remaining notes are on the crystal's structure and ground state.", "The crystal's relaxation began in space group I4/m with 10 atoms in the primitive cell, and didn't keep that symmetry.", "The ground state's moments on plutonium are the spins alone, without the orbital moments that spin–orbit coupling brings. The real moments on plutonium, and their order, may be quite different, or they may vanish."], "on_the_method": {"known_error": "We have no test on magnets or on bands as narrow as its electrons' and holes', whose masses depend strongly on the functional, and whose real carriers often hop as small polarons."}}, "run_times": {"this_property": ["Our DFT code, r²SCAN single point with band energies, 5 runs (20 atoms, 108 k-points, spin-polarised): from 2.4 min (bands at 53 k-points) to 5.8 min (bands at 320 k-points) on 16 vCPUs (Intel Xeon), summing to 20 min.", "BoltzTraP2, band interpolation and Boltzmann transport (20 atoms, 10 bands, 412 irreducible k-points): 12 s on 4 vCPUs (AMD EPYC).", "Together these used 5.5 vCPU-hours."]}}